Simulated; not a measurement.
{"material": "amorphous Ta₀.₆Ti₀.₄O₁.₉₇N₀.₂₂ on 4H-SiC", "family": "amorphous insulators on GaN and silicon carbide", "design": {"channel": "4H-SiC", "host": "Ta", "guest": "Ti", "share": 0.4, "nitrogen": 0.1}, "what": "one cell of amorphous Ta₀.₆Ti₀.₄O₁.₉₇N₀.₂₂", "formula": "Ta19Ti13N7O63", "method": "Quenched from the melt with the learned potential PET-MAD, which also gave the vibrations, and relaxed with its cell in r²SCAN (our DFT code). The gap with vibrations is from one snapshot, so its difference from the gap at rest is noisy. A gap is at Γ. It passes over one filled level for every 20 anions, and up to as many empty ones that are spread over fewer than ten atoms. The optical permittivity is from r²SCAN in VASP.", "check_against_measurements": {"summary": "Barriers for holes were compared with 18 photoemission values from three groups, mostly of simple oxides on GaN. A change of insulator within one group's values was 0.63 eV off, against 1.03 eV for predicting no change, but among the metal oxides alone it was hardly better than predicting no change. Barriers for electrons failed the same check (1.6 eV off, no better than no change), and oxynitrides, the interface's own dipole and the other properties are unchecked.", "properties": {"barrier for holes": {"bar": "missed, with an error in a change of 0.63 eV, where 0.5 was allowed and predicting no change gives 1.03", "least_change_taken_as_resolved": "0.65 eV"}}, "failed": {"barrier for electrons": "an error in a change of 1.63 eV, against a bar of 0.50 and 1.60 for predicting no change"}}, "caveats": ["The hybrid's gaps of these glasses can miss those of real films by about 2 eV either way. Silica's is 9.9 eV against a measured 8.9 (Afanas'ev and Stesmans, 2000), and MgO's barriers on GaN are 2.3 eV for holes and 0.1 for electrons, against a measured 1.2 and 2.8 (Supardan and colleagues, 2019)."], "caution": "Some of these results are doubtful; see the notes after them.", "quench_ps": 14.4, "partly_crystallised": false, "density_g_cm3": 6.123, "optical_permittivity_zz": 4.807, "gap_ev": {"r2scan": 2.97, "hse06": 4.005, "dielectric_dependent_pbe0": 4.396, "dielectric_dependent_pbe0_with_vibrations": 4.401}, "cations": {"Ta": {"anions_around": 5.789, "median_bond_angstrom": 1.986}, "Ti": {"anions_around": 5.385, "median_bond_angstrom": 1.937}}, "largest_force_left_ev_angstrom": 0.046, "structure_from_learned_potential": {"lattice_angstrom": [[11.2, 0.0, 0.0], [0.0, 11.2, 0.0], [0.0, 0.0, 11.2]], "sites_fractional": [["O", 0.9561, 0.5787, 0.5274], ["O", 0.2861, 0.3655, 0.3851], ["O", 0.8926, 0.5901, 0.2923], ["N", 0.6438, 0.1966, 0.2246], ["Ti", 0.6349, 0.8704, 0.3102], ["O", 0.0489, 0.325, 0.4536], ["N", 0.3713, 0.9293, 0.5489], ["O", 0.4567, 0.4799, 0.0711], ["O", 0.593, 0.0837, 0.9845], ["Ti", 0.7584, 0.8338, 0.7406], ["Ta", 0.98, 0.5305, 0.947], ["Ta", 0.6834, 0.0626, 0.8494], ["O", 0.0442, 0.7711, 0.2292], ["O", 0.7682, 0.6635, 0.7223], ["Ta", 0.5001, 0.2496, 0.6977], ["O", 0.9296, 0.839, 0.7407], ["O", 0.0229, 0.0031, 0.3095], ["Ta", 0.6004, 0.5983, 0.6762], ["O", 0.6331, 0.6377, 0.0453], ["O", 0.1086, 0.5398, 0.3398], ["O", 0.5992, 0.5193, 0.8243], ["O", 0.9673, 0.3761, 0.6842], ["O", 0.1558, 0.2099, 0.2556], ["O", 0.0404, 0.383, 0.9764], ["Ta", 0.4986, 0.0936, 0.1405], ["O", 0.7614, 0.7806, 0.2309], ["Ta", 0.9507, 0.435, 0.3499], ["Ti", 0.4913, 0.6565, 0.3869], ["O", 0.9096, 0.9098, 0.0826], ["O", 0.6167, 0.0149, 0.4398], ["O", 0.7364, 0.4753, 0.6234], ["O", 0.0095, 0.5994, 0.7929], ["N", 0.0747, 0.9993, 0.8722], ["O", 0.6601, 0.2274, 0.5021], ["Ti", 0.0046, 0.6875, 0.3947], ["Ta", 0.6364, 0.3918, 0.4733], ["O", 0.677, 0.3773, 0.0346], ["Ta", 0.8893, 0.5287, 0.679], ["Ta", 0.5825, 0.3541, 0.1875], ["Ti", 0.7014, 0.5057, 0.9503], ["O", 0.7957, 0.4005, 0.403], ["O", 0.1759, 0.7716, 0.9063], ["Ta", 0.315, 0.6439, 0.8307], ["N", 0.4163, 0.7043, 0.9436], ["O", 0.4024, 0.1301, 0.2867], ["Ti", 0.2339, 0.0569, 0.9621], ["Ti", 0.3172, 0.2078, 0.3952], ["Ta", 0.9108, 0.8932, 0.2549], ["Ti", 0.2518, 0.4812, 0.2809], ["O", 0.2797, 0.4922, 0.8966], ["O", 0.1333, 0.7794, 0.4479], ["O", 0.2091, 0.4505, 0.6393], ["O", 0.7139, 0.8866, 0.8804], ["O", 0.5472, 0.9478, 0.2017], ["O", 0.5443, 0.7226, 0.237], ["O", 0.8845, 0.175, 0.3786], ["O", 0.5967, 0.7807, 0.6708], ["O", 0.8445, 0.5721, 0.0479], ["N", 0.5568, 0.8024, 0.4436], ["O", 0.5293, 0.3952, 0.6211], ["O", 0.189, 0.122, 0.4686], ["O", 0.3777, 0.2061, 0.5621], ["Ti", 0.9586, 0.0325, 0.988], ["Ta", 0.1138, 0.33, 0.616], ["O", 0.3553, 0.6772, 0.4777], ["Ti", 0.0999, 0.2818, 0.1021], ["O", 0.5873, 0.5763, 0.4971], ["O", 0.8347, 0.4735, 0.8516], ["O", 0.6696, 0.5058, 0.2337], ["O", 0.2343, 0.4092, 0.1324], ["O", 0.37, 0.0363, 0.0501], ["O", 0.4299, 0.6188, 0.7086], ["O", 0.9012, 0.8049, 0.4097], ["O", 0.7732, 0.9884, 0.2957], ["O", 0.9783, 0.3621, 0.2095], ["O", 0.0767, 0.6274, 0.0432], ["O", 0.8343, 0.0978, 0.8978], ["O", 0.1555, 0.9469, 0.0736], ["O", 0.4824, 0.0675, 0.6867], ["O", 0.3812, 0.5776, 0.267], ["Ta", 0.2621, 0.7936, 0.547], ["Ta", 0.3398, 0.3545, 0.9869], ["O", 0.6992, 0.9794, 0.676], ["O", 0.2994, 0.739, 0.1388], ["O", 0.2192, 0.7342, 0.6999], ["N", 0.5258, 0.376, 0.3495], ["Ta", 0.551, 0.9283, 0.568], ["O", 0.3002, 0.0266, 0.812], ["Ta", 0.4612, 0.647, 0.0983], ["Ta", 0.2919, 0.0651, 0.6483], ["Ti", 0.0548, 0.153, 0.3656], ["Ta", 0.1517, 0.7796, 0.0901], ["N", 0.2261, 0.2252, 0.9897], ["O", 0.6475, 0.211, 0.7674], ["O", 0.4167, 0.2943, 0.834], ["O", 0.0012, 0.1556, 0.0779], ["Ta", 0.0901, 0.8636, 0.7776], ["O", 0.157, 0.9421, 0.6384], ["O", 0.1783, 0.1938, 0.6921], ["Ti", 0.7267, 0.1415, 0.3659], ["Ti", 0.7563, 0.6243, 0.1791], ["O", 0.4546, 0.268, 0.0935]]}, "structure_after_r2scan": {"lattice_angstrom": [[11.073, 0.063, 0.074], [0.063, 11.487, -0.226], [0.074, -0.226, 11.02]], "sites_fractional": [["O", 0.9506, 0.5731, 0.5218], ["O", 0.2889, 0.3715, 0.3807], ["O", 0.8858, 0.5936, 0.2888], ["N", 0.6388, 0.2057, 0.2254], ["Ti", 0.6305, 0.8783, 0.3005], ["O", 0.0249, 0.3384, 0.4595], ["N", 0.382, 0.9149, 0.5636], ["O", 0.4705, 0.4776, 0.0599], ["O", 0.5753, 0.0869, 0.9736], ["Ti", 0.7587, 0.8225, 0.7434], ["Ta", 0.9854, 0.5304, 0.951], ["Ta", 0.6673, 0.0602, 0.8343], ["O", 0.0384, 0.7765, 0.2283], ["O", 0.7701, 0.6537, 0.7371], ["Ta", 0.5153, 0.2438, 0.6676], ["O", 0.9323, 0.8239, 0.73], ["O", 0.0134, 0.029, 0.3052], ["Ta", 0.6032, 0.5927, 0.685], ["O", 0.6367, 0.6438, 0.0444], ["O", 0.1037, 0.541, 0.3311], ["O", 0.5984, 0.5134, 0.8331], ["O", 0.9733, 0.3702, 0.6853], ["O", 0.1703, 0.211, 0.2506], ["O", 0.0322, 0.3839, 0.9934], ["Ta", 0.4941, 0.1032, 0.1387], ["O", 0.7633, 0.7904, 0.2224], ["Ta", 0.9471, 0.4449, 0.3547], ["Ti", 0.5143, 0.6477, 0.371], ["O", 0.9072, 0.9281, 0.0863], ["O", 0.602, 0.0128, 0.4399], ["O", 0.7395, 0.4688, 0.6283], ["O", 0.0176, 0.59, 0.7934], ["N", 0.0645, 0.9846, 0.8743], ["O", 0.628, 0.2342, 0.5089], ["Ti", 0.0021, 0.6961, 0.3888], ["Ta", 0.6299, 0.4026, 0.4738], ["O", 0.7061, 0.4011, 0.0672], ["Ta", 0.8962, 0.5179, 0.6793], ["Ta", 0.5815, 0.3626, 0.1847], ["Ti", 0.7077, 0.5097, 0.9535], ["O", 0.7846, 0.4081, 0.3915], ["O", 0.1761, 0.767, 0.9048], ["Ta", 0.3101, 0.6369, 0.8306], ["N", 0.4134, 0.6979, 0.9438], ["O", 0.4053, 0.1398, 0.2956], ["Ti", 0.2121, 0.0624, 0.9794], ["Ti", 0.2885, 0.2145, 0.3766], ["Ta", 0.9147, 0.9081, 0.2574], ["Ti", 0.2561, 0.4864, 0.2806], ["O", 0.2796, 0.4877, 0.8912], ["O", 0.1394, 0.7687, 0.447], ["O", 0.2226, 0.3935, 0.6303], ["O", 0.7136, 0.8922, 0.8796], ["O", 0.5488, 0.9614, 0.1908], ["O", 0.5287, 0.7466, 0.2303], ["O", 0.8582, 0.1819, 0.3884], ["O", 0.5989, 0.7702, 0.6769], ["O", 0.8488, 0.592, 0.0431], ["N", 0.5858, 0.7924, 0.4387], ["O", 0.5232, 0.4024, 0.6257], ["O", 0.1482, 0.1661, 0.4696], ["O", 0.3777, 0.1806, 0.5739], ["Ti", 0.9442, 0.0401, 0.9787], ["Ta", 0.1125, 0.2892, 0.6147], ["O", 0.3724, 0.6732, 0.469], ["Ti", 0.1197, 0.2886, 0.0945], ["O", 0.5951, 0.5771, 0.5048], ["O", 0.8395, 0.4683, 0.8543], ["O", 0.6366, 0.5521, 0.2546], ["O", 0.2379, 0.4125, 0.1337], ["O", 0.3489, 0.0584, 0.0708], ["O", 0.4291, 0.6146, 0.7076], ["O", 0.9035, 0.8157, 0.411], ["O", 0.7677, 0.9923, 0.2982], ["O", 0.9792, 0.3302, 0.2334], ["O", 0.0879, 0.6229, 0.0447], ["O", 0.8187, 0.1024, 0.8936], ["O", 0.1628, 0.938, 0.082], ["O", 0.4974, 0.0567, 0.7084], ["O", 0.389, 0.5776, 0.2578], ["Ta", 0.2724, 0.7817, 0.546], ["Ta", 0.3578, 0.3551, 0.9656], ["O", 0.708, 0.9622, 0.6668], ["O", 0.3002, 0.7371, 0.1466], ["O", 0.2185, 0.7193, 0.6932], ["N", 0.5226, 0.3938, 0.3472], ["Ta", 0.5612, 0.9109, 0.5657], ["O", 0.3022, 0.0132, 0.839], ["Ta", 0.4634, 0.6458, 0.0966], ["Ta", 0.3094, 0.049, 0.6763], ["Ti", 0.0251, 0.1896, 0.3477], ["Ta", 0.156, 0.7781, 0.0906], ["N", 0.2376, 0.237, 0.9784], ["O", 0.6576, 0.2058, 0.7532], ["O", 0.4331, 0.2919, 0.823], ["O", 0.0442, 0.1429, 0.0547], ["Ta", 0.0904, 0.8518, 0.7739], ["O", 0.1706, 0.9298, 0.6445], ["O", 0.177, 0.1619, 0.7028], ["Ti", 0.7041, 0.1398, 0.3677], ["Ti", 0.7541, 0.637, 0.1839], ["O", 0.4582, 0.2748, 0.0929]]}, "notes_on_the_results": {"known_limit": "Against 12 measured cases on GaN and SiC, ten of this method's conduction edges were within about 0.8 eV, as often high as low. MgO's was about 3 eV too low, and that of an oxide of Al and Ti 1.5 eV too high. So a change in the barrier for electrons between insulators was no better than predicting none. "}, "run_times": ["r²SCAN and HSE06 on the channel's crystal in our DFT code (8 atoms): 8 s on 16 vCPUs (Intel Xeon).", "melt, quench and vibrations of the glass with PET-MAD, 6 runs (102 atoms): 903 to 2,174 s each on 4 vCPUs (AMD EPYC, Intel Xeon).", "r²SCAN relaxation of the glass in our DFT code, 6 runs (102 atoms): 172 to 841 s each on 16 vCPUs (AMD EPYC, Intel Xeon).", "levels of the glass in our DFT code, once with HSE06 and twice with dielectric-dependent PBE0, 6 runs (102 atoms): 287 to 978 s each on 16 vCPUs (AMD EPYC, Intel Xeon).", "melt and quench of the insulator on the channel with PET-MAD, 10 runs (275 atoms): 921 to 2,234 s each on 16 vCPUs (AMD EPYC, Intel Xeon).", "r²SCAN relaxation of the stack in our DFT code, 10 runs (371 atoms): 203 to 427 s each on 16 vCPUs (AMD EPYC, Intel Xeon)."]}